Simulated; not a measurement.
{"formula": "V12Al3C8", "space_group": "P6_3/mcm", "property": "dilute substitutional solute", "of": {"solute": "Ag"}, "method": {"name": "r²SCAN supercell, relaxed in a fixed cell and corrected for its strain", "program": "dft", "known_error": "In pure non-magnetic metals, plain r²SCAN missed 22 measured heats of solution by 0.13 eV on average and up to 0.5, 32 changes of volume by 0.6 Å³ and up to 3.8, with transition metals' the worst, and 18 bindings with a vacancy by 0.07 eV and up to 0.2, and all three heats at saturation were 0.3 to 0.7 eV too high; no compound was checked."}, "notes": ["One atom of Ag took the place of one of Al or V or C in a supercell of 138 atoms that repeats every 8.7 Å, and the atoms were relaxed in the fixed cell. Each of six unlike sites was calculated.", "An element's sites are numbered in the order in which the structure lists them."], "structure": {"cell": {"a": 5.035, "c": 22.597}, "sites": [["V", "4e", 0, 0, 0.1527], ["V", "8h", "1/3", "2/3", 0.1561], ["V", "12k", 0.3551, 0, 0.0545], ["Al", "6g", 0.3289, 0, 0.25], ["C", "4d", "1/3", "2/3", 0], ["C", "12k", 0.3332, 0, 0.6065]], "relaxed_in": "r²SCAN", "starting_structure": "a calculated one from the Materials Project"}, "values": {"replaces": "Al", "heat_of_solution_from_its_element_eV": 0.65, "chemical_potential_of_the_replaced_atom_for_that_heat_from_its_element_eV": -0.76, "heat_of_solution_at_saturation_eV": 0.65, "change_of_volume_Å3_per_solute_atom": 3.1}, "ground_state": {"method": "r²SCAN", "program": "dft", "energy_above_hull_meV_per_atom": 0, "magnetic_order": "none"}, "notes_on_the_results": {"notes": ["Its heat of solution on Al is 0.65 eV, counted from fcc Ag (space group Fm-3m). That is for the growth of the host that favours the solute most, with a chemical potential, counted from the element at 0 K, of −0.76 eV for Al, in equilibrium with solid V₆C₅ from the Materials Project and solid V₂C from the Materials Project. The heat would be 2.54 eV on V2, 2.95 eV on V1, 4.58 eV on V3, 6.23 eV on C2 and 6.69 eV on C1, in the growth that favours each. So those differences needn't be site preferences. The Ag prefers the site of Al to that of V2 by 2.61 eV where the host is grown poorest in Al, the site of Al to that of V2 by 1.33 eV where it is poorest in V, and the site of Al to that of V2 by 2.58 eV where it is poorest in C. None of the compounds of Ag that were calculated would form first in that growth, so the heat at saturation is the same. The higher the heat at saturation, the less dissolves.", "With the Ag on Al, relaxing moves the nearest atoms: 6 V by 0.04 Å outwards; 6 Al by 0.04 Å inwards. The Ag stays on the site, and as nearest neighbours has 6 V at 2.76 to 2.79 Å and 6 Al at 2.81 to 2.90 Å. By the cell's stress and the host's bulk modulus, each atom of Ag would swell the crystal by 3.1 Å³, or 29% of a mean atom's volume. The Ag has next to no moment.", "On V2 the Ag would change the volume by +6.3 Å³, and has 3 C at 2.34 Å and 3 Al at 2.53 Å. On V1 it would change the volume by +4.6 Å³, and has 3 C at 2.32 Å and 3 Al at 2.52 Å. On V3 it would change the volume by +5.8 Å³, ends 0.63 Å off the site, and has 5 C at 2.24 to 2.62 Å. On C2 it would change the volume by +16.5 Å³, ends 0.87 Å off the site, and has 3 V at 2.26 Å.", "No site between the atoms was calculated. Each cell was relaxed again after the Ag had been pushed 0.3 Å off its place, so that no symmetry could hold it. That gained no more than 0.02 eV. A lower form may still have been missed. Zero-point motion and the entropy of vibrations are left out."]}, "run_times": {"this_property": ["Choice of a supercell, 2 runs: 1 to 2 s each on 16 vCPUs (AMD EPYC).", "r²SCAN single point (46 atoms, 441 k-points): 70 s on 4 vCPUs (AMD EPYC 9R45).", "r²SCAN single point, 14 runs: from 18 s (46 atoms, 441 k-points) to 9.6 min (138 atoms, 147 k-points) on 16 vCPUs, summing to 50 min.", "r²SCAN relaxation in a fixed cell, 18 runs (138 atoms, 18 k-points): from 62 s (4 steps) to 7.2 min (10 steps) on 16 vCPUs, summing to 49 min.", "Together these used 26 vCPU-hours.", "Its runs, timed or not, include those on the perfect crystal, but not any shared ones behind its elements' energies and its competing phases."]}}